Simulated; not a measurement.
{"series": "S, at the vacancy that O99 leaves in a stack of HfO₂/SiO₂ on Si(001), and in stacks of the same bonding, by the channel's share of Ge", "what_changes": "the channel's share of Ge", "about": "These values are gathered from the members' own records, and the series may have further members that aren't given here. A pair of members is compared in the methods that have both. The methods disagree on it if two put it in opposite orders, each by more than any stated margin, and it's otherwise too close to tell if one is within that margin. Signs are counted likewise. A percentage is null where the mean size is within the margin. Agreement between methods doesn't show that they're right.", "quantities": [{"quantity": "the binding energy against the free atoms or radicals, in eV, with the Fermi level at mid-gap in the material that each member names", "methods_and_checks": [{"for": ["0%: a vacancy of O, with Si"], "about": "Plane-wave PAW DFT, with waves that fade out about a cutoff of 510 eV and end at 561, the one k-point (¼, ¼, ¼) and 0.01 eV of Gaussian smearing. The meta-GGA r²SCAN and the screened hybrid HSE06 each relaxed all the atoms, at a fixed lattice. The learned potential PET-MAD proposed the forms. Each defect is in its lowest held charge, and a group such as OH is whole unless a note says otherwise. A layer's band edges are calculated apart, in the same functional on a k-mesh, and lined up by the potential at its inner atoms. They are the bulk material's, and lack a thin layer's confinement, though a monolayer's are those of the lone sheet. A crystal's have r²SCAN's shift from spin–orbit coupling, which nothing else has, and a glass's lie in the tails of its bands. Against 10 measured activation energies of H₂'s reaction with dangling bonds and of the H's loss, with zero-point terms, HSE06 was 0.35 eV off on average (16% of their size). That missed our marks, but beat predicting no change between like cases. The others' mean misses were: HISS 0.36 eV (17%), r²SCAN 0.39 eV (18%). At the Si and Ge of a channel, its barriers counted from H₂ in the gas were on average 0.33 eV too low (21%), and its energies to free an H atom 0.48 eV too high (18%). Some of the measured barriers count from H₂ dissolved in the oxide, which could move that first error by 0.1 eV (6%) either way. Those are all in Si, SiGe, SiC or SiO₂, and no other material's, passivant's or step's energy was checked. r²SCAN's anharmonic X–H stretches were on average 2.6% from 12 measured ones, some of them on free surfaces. That failed our check, as it did no better between like cases than predicting no change. Against 10 measured levels of dangling bonds at Si and SiC under SiO₂, HSE06 was 0.58 eV off on average (28% of the gap). That failed our check, as it did no better between like cases than predicting no change. On Si its +1/0 levels were on average 0.31 eV too low (28%), and its 0/−1 levels 0.13 eV too high (12%). On SiC those of a C adatom over a second-layer C, which may not be the measured centre, were 2.01 eV too high (62%). Against 46 measured levels of main-group defects in bulk crystals, placed in the middle of such stacks' channels, HSE06 gave a value for 43, and was 0.13 eV off on average (7% of the gap). That missed our marks, but beat predicting no change between like cases. Against 24 measured levels of transition metals placed likewise, HSE06 was 0.18 eV off on average (13% of the gap). That passed our check. Against 9 measured levels in insulators, which are less surely assigned, HSE06 gave a value for 7, and was 0.54 eV off on average (8% of the insulator's calculated gap), mostly too low. That missed our marks, but beat predicting no change between like cases. Against 36 measured valence offsets at insulators, HSE06 was 0.73 eV off on average (36% of their size), mostly too low. That missed our marks, but beat predicting no change between like cases. HSE06's isotropic hyperfine couplings were a median of 22% from 9 measured ones. That missed our marks, but beat predicting no change between like cases. For HfO₂/SiO₂ on Si(001), the HSE06 barrier for holes from Si into amorphous SiO₂, as a mean over its interfaces, is 0.61 eV (14%) under the median of 4 laboratories' measurements. For HfO₂/SiO₂ on Si(001), the HSE06 barrier for holes from amorphous HfO₂ into amorphous SiO₂, as a mean over its interfaces, is 0.54 eV (53%) under the median of 2 laboratories' measurements. For HfO₂/SiO₂ on Si(001), the HSE06 barrier for electrons from the valence edge of Si into amorphous SiO₂, as a mean over its interfaces, is 0.63 eV (15%) under the median of 2 laboratories' measurements. "}, {"for": ["25%: a vacancy of O, with Si₀.₇₅Ge₀.₂₅"], "about": "Plane-wave PAW DFT, with waves that fade out about a cutoff of 510 eV and end at 561, the one k-point (¼, ¼, ¼) and 0.01 eV of Gaussian smearing. The meta-GGA r²SCAN and the screened hybrid HSE06 each relaxed all the atoms, at a fixed lattice. The learned potential PET-MAD proposed the forms. Each defect is in its lowest held charge, and a group such as OH is whole unless a note says otherwise. A layer's band edges are calculated apart, in the same functional on a k-mesh, and lined up by the potential at its inner atoms. They are the bulk material's, and lack a thin layer's confinement, though a monolayer's are those of the lone sheet. A crystal's have r²SCAN's shift from spin–orbit coupling, which nothing else has, and a glass's lie in the tails of its bands. Against 10 measured activation energies of H₂'s reaction with dangling bonds and of the H's loss, with zero-point terms, HSE06 was 0.35 eV off on average (16% of their size). That missed our marks, but beat predicting no change between like cases. The others' mean misses were: HISS 0.36 eV (17%), r²SCAN 0.39 eV (18%). At the Si and Ge of a channel, its barriers counted from H₂ in the gas were on average 0.33 eV too low (21%), and its energies to free an H atom 0.48 eV too high (18%). Some of the measured barriers count from H₂ dissolved in the oxide, which could move that first error by 0.1 eV (6%) either way. Those are all in Si, SiGe, SiC or SiO₂, and no other material's, passivant's or step's energy was checked. r²SCAN's anharmonic X–H stretches were on average 2.6% from 12 measured ones, some of them on free surfaces. That failed our check, as it did no better between like cases than predicting no change. Against 10 measured levels of dangling bonds at Si and SiC under SiO₂, HSE06 was 0.58 eV off on average (28% of the gap). That failed our check, as it did no better between like cases than predicting no change. On Si its +1/0 levels were on average 0.31 eV too low (28%), and its 0/−1 levels 0.13 eV too high (12%). On SiC those of a C adatom over a second-layer C, which may not be the measured centre, were 2.01 eV too high (62%). Against 46 measured levels of main-group defects in bulk crystals, placed in the middle of such stacks' channels, HSE06 gave a value for 43, and was 0.13 eV off on average (7% of the gap). That missed our marks, but beat predicting no change between like cases. Against 24 measured levels of transition metals placed likewise, HSE06 was 0.18 eV off on average (13% of the gap). That passed our check. Against 9 measured levels in insulators, which are less surely assigned, HSE06 gave a value for 7, and was 0.54 eV off on average (8% of the insulator's calculated gap), mostly too low. That missed our marks, but beat predicting no change between like cases. Against 36 measured valence offsets at insulators, HSE06 was 0.73 eV off on average (36% of their size), mostly too low. That missed our marks, but beat predicting no change between like cases. HSE06's isotropic hyperfine couplings were a median of 22% from 9 measured ones. That missed our marks, but beat predicting no change between like cases. For HfO₂/SiO₂ on Si₀.₇₅Ge₀.₂₅(001), the HSE06 barrier for holes from amorphous HfO₂ into amorphous SiO₂, as a mean over its interfaces, is 0.54 eV (53%) under the median of 2 laboratories' measurements. "}], "members": [{"member": "0%: a vacancy of O, with Si", "note": "In HSE06's charge +2 and +1 the passivated vacancy has moved or spread, by the test that the bare one has. Such a charge's energies and levels include that rearrangement. Bare: In r²SCAN the search found a lower electronic state for charge −2, whose energy is given without a relaxation of its own. With the passivant: In HSE06 these atoms have left their sites in the clean stack, by up to 2.8 Å: in charge +2 and +1, O107; in charge 0, S290. The energies and levels of such a charge include that rearrangement.", "HSE06": 3.71, "HISS": 3.77, "r²SCAN": 3.89}, {"member": "25%: a vacancy of O, with Si₀.₇₅Ge₀.₂₅", "note": "In HSE06's charge +2 and +1 the passivated vacancy has moved or spread, by the test that the bare one has. Such a charge's energies and levels include that rearrangement. With the passivant: In HSE06 these atoms have left their sites in the clean stack, by up to 2.1 Å: in charge +2 and +1, O107. The energies and levels of such a charge include that rearrangement.", "HSE06": 3.65, "HISS": 3.69, "r²SCAN": 3.86}], "agreement": {"margin": 0.05, "all methods": {"on_each_member's_sign": {"agree": 2, "disagree": 0}, "on_each_pair's_order": {"agree": 0, "disagree": 0, "too_close_to_tell": 1}}, "HISS against HSE06": {"on_each_member's_sign": {"agree": 2, "disagree": 0}, "on_each_pair's_order": {"agree": 1, "disagree": 0}, "mean_difference": 0.05, "mean_absolute_difference_as_percent_of_the_mean_size": 1.4, "mean_absolute_difference_in_changes_between_members_as_percent_of_their_mean_size": 33.3}, "r²SCAN against HSE06": {"on_each_member's_sign": {"agree": 2, "disagree": 0}, "on_each_pair's_order": {"agree": 0, "disagree": 0, "too_close_to_tell": 1}, "mean_difference": 0.195, "mean_absolute_difference_as_percent_of_the_mean_size": 5.3, "mean_absolute_difference_in_changes_between_members_as_percent_of_their_mean_size": 50.0}}}, {"quantity": "the energy that passivation takes up, in eV, with atoms exchanged with their elements and the Fermi level at mid-gap in the material that each member names", "methods_and_checks": [{"for": ["0%: a vacancy of O, with Si"], "about": "Plane-wave PAW DFT, with waves that fade out about a cutoff of 510 eV and end at 561, the one k-point (¼, ¼, ¼) and 0.01 eV of Gaussian smearing. The meta-GGA r²SCAN and the screened hybrid HSE06 each relaxed all the atoms, at a fixed lattice. The learned potential PET-MAD proposed the forms. Each defect is in its lowest held charge, and a group such as OH is whole unless a note says otherwise. A layer's band edges are calculated apart, in the same functional on a k-mesh, and lined up by the potential at its inner atoms. They are the bulk material's, and lack a thin layer's confinement, though a monolayer's are those of the lone sheet. A crystal's have r²SCAN's shift from spin–orbit coupling, which nothing else has, and a glass's lie in the tails of its bands. Against 10 measured activation energies of H₂'s reaction with dangling bonds and of the H's loss, with zero-point terms, HSE06 was 0.35 eV off on average (16% of their size). That missed our marks, but beat predicting no change between like cases. The others' mean misses were: HISS 0.36 eV (17%), r²SCAN 0.39 eV (18%). At the Si and Ge of a channel, its barriers counted from H₂ in the gas were on average 0.33 eV too low (21%), and its energies to free an H atom 0.48 eV too high (18%). Some of the measured barriers count from H₂ dissolved in the oxide, which could move that first error by 0.1 eV (6%) either way. Those are all in Si, SiGe, SiC or SiO₂, and no other material's, passivant's or step's energy was checked. r²SCAN's anharmonic X–H stretches were on average 2.6% from 12 measured ones, some of them on free surfaces. That failed our check, as it did no better between like cases than predicting no change. Against 10 measured levels of dangling bonds at Si and SiC under SiO₂, HSE06 was 0.58 eV off on average (28% of the gap). That failed our check, as it did no better between like cases than predicting no change. On Si its +1/0 levels were on average 0.31 eV too low (28%), and its 0/−1 levels 0.13 eV too high (12%). On SiC those of a C adatom over a second-layer C, which may not be the measured centre, were 2.01 eV too high (62%). Against 46 measured levels of main-group defects in bulk crystals, placed in the middle of such stacks' channels, HSE06 gave a value for 43, and was 0.13 eV off on average (7% of the gap). That missed our marks, but beat predicting no change between like cases. Against 24 measured levels of transition metals placed likewise, HSE06 was 0.18 eV off on average (13% of the gap). That passed our check. Against 9 measured levels in insulators, which are less surely assigned, HSE06 gave a value for 7, and was 0.54 eV off on average (8% of the insulator's calculated gap), mostly too low. That missed our marks, but beat predicting no change between like cases. Against 36 measured valence offsets at insulators, HSE06 was 0.73 eV off on average (36% of their size), mostly too low. That missed our marks, but beat predicting no change between like cases. HSE06's isotropic hyperfine couplings were a median of 22% from 9 measured ones. That missed our marks, but beat predicting no change between like cases. For HfO₂/SiO₂ on Si(001), the HSE06 barrier for holes from Si into amorphous SiO₂, as a mean over its interfaces, is 0.61 eV (14%) under the median of 4 laboratories' measurements. For HfO₂/SiO₂ on Si(001), the HSE06 barrier for holes from amorphous HfO₂ into amorphous SiO₂, as a mean over its interfaces, is 0.54 eV (53%) under the median of 2 laboratories' measurements. For HfO₂/SiO₂ on Si(001), the HSE06 barrier for electrons from the valence edge of Si into amorphous SiO₂, as a mean over its interfaces, is 0.63 eV (15%) under the median of 2 laboratories' measurements. "}, {"for": ["25%: a vacancy of O, with Si₀.₇₅Ge₀.₂₅"], "about": "Plane-wave PAW DFT, with waves that fade out about a cutoff of 510 eV and end at 561, the one k-point (¼, ¼, ¼) and 0.01 eV of Gaussian smearing. The meta-GGA r²SCAN and the screened hybrid HSE06 each relaxed all the atoms, at a fixed lattice. The learned potential PET-MAD proposed the forms. Each defect is in its lowest held charge, and a group such as OH is whole unless a note says otherwise. A layer's band edges are calculated apart, in the same functional on a k-mesh, and lined up by the potential at its inner atoms. They are the bulk material's, and lack a thin layer's confinement, though a monolayer's are those of the lone sheet. A crystal's have r²SCAN's shift from spin–orbit coupling, which nothing else has, and a glass's lie in the tails of its bands. Against 10 measured activation energies of H₂'s reaction with dangling bonds and of the H's loss, with zero-point terms, HSE06 was 0.35 eV off on average (16% of their size). That missed our marks, but beat predicting no change between like cases. The others' mean misses were: HISS 0.36 eV (17%), r²SCAN 0.39 eV (18%). At the Si and Ge of a channel, its barriers counted from H₂ in the gas were on average 0.33 eV too low (21%), and its energies to free an H atom 0.48 eV too high (18%). Some of the measured barriers count from H₂ dissolved in the oxide, which could move that first error by 0.1 eV (6%) either way. Those are all in Si, SiGe, SiC or SiO₂, and no other material's, passivant's or step's energy was checked. r²SCAN's anharmonic X–H stretches were on average 2.6% from 12 measured ones, some of them on free surfaces. That failed our check, as it did no better between like cases than predicting no change. Against 10 measured levels of dangling bonds at Si and SiC under SiO₂, HSE06 was 0.58 eV off on average (28% of the gap). That failed our check, as it did no better between like cases than predicting no change. On Si its +1/0 levels were on average 0.31 eV too low (28%), and its 0/−1 levels 0.13 eV too high (12%). On SiC those of a C adatom over a second-layer C, which may not be the measured centre, were 2.01 eV too high (62%). Against 46 measured levels of main-group defects in bulk crystals, placed in the middle of such stacks' channels, HSE06 gave a value for 43, and was 0.13 eV off on average (7% of the gap). That missed our marks, but beat predicting no change between like cases. Against 24 measured levels of transition metals placed likewise, HSE06 was 0.18 eV off on average (13% of the gap). That passed our check. Against 9 measured levels in insulators, which are less surely assigned, HSE06 gave a value for 7, and was 0.54 eV off on average (8% of the insulator's calculated gap), mostly too low. That missed our marks, but beat predicting no change between like cases. Against 36 measured valence offsets at insulators, HSE06 was 0.73 eV off on average (36% of their size), mostly too low. That missed our marks, but beat predicting no change between like cases. HSE06's isotropic hyperfine couplings were a median of 22% from 9 measured ones. That missed our marks, but beat predicting no change between like cases. For HfO₂/SiO₂ on Si₀.₇₅Ge₀.₂₅(001), the HSE06 barrier for holes from amorphous HfO₂ into amorphous SiO₂, as a mean over its interfaces, is 0.54 eV (53%) under the median of 2 laboratories' measurements. "}], "members": [{"member": "0%: a vacancy of O, with Si", "note": "In HSE06's charge +2 and +1 the passivated vacancy has moved or spread, by the test that the bare one has. Such a charge's energies and levels include that rearrangement. Bare: In r²SCAN the search found a lower electronic state for charge −2, whose energy is given without a relaxation of its own. With the passivant: In HSE06 these atoms have left their sites in the clean stack, by up to 2.8 Å: in charge +2 and +1, O107; in charge 0, S290. The energies and levels of such a charge include that rearrangement.", "HSE06": -0.86, "r²SCAN": -0.94}, {"member": "25%: a vacancy of O, with Si₀.₇₅Ge₀.₂₅", "note": "In HSE06's charge +2 and +1 the passivated vacancy has moved or spread, by the test that the bare one has. Such a charge's energies and levels include that rearrangement. With the passivant: In HSE06 these atoms have left their sites in the clean stack, by up to 2.1 Å: in charge +2 and +1, O107. The energies and levels of such a charge include that rearrangement.", "HSE06": -0.8, "HISS": -1.0, "r²SCAN": -0.91}]}, {"quantity": "the level +2/+1 with the passivant, in eV over the valence edge of the material that each member names", "methods_and_checks": [{"for": ["0%: a vacancy of O, with Si"], "about": "Plane-wave PAW DFT, with waves that fade out about a cutoff of 510 eV and end at 561, the one k-point (¼, ¼, ¼) and 0.01 eV of Gaussian smearing. The meta-GGA r²SCAN and the screened hybrid HSE06 each relaxed all the atoms, at a fixed lattice. The learned potential PET-MAD proposed the forms. Each defect is in its lowest held charge, and a group such as OH is whole unless a note says otherwise. A layer's band edges are calculated apart, in the same functional on a k-mesh, and lined up by the potential at its inner atoms. They are the bulk material's, and lack a thin layer's confinement, though a monolayer's are those of the lone sheet. A crystal's have r²SCAN's shift from spin–orbit coupling, which nothing else has, and a glass's lie in the tails of its bands. Against 10 measured activation energies of H₂'s reaction with dangling bonds and of the H's loss, with zero-point terms, HSE06 was 0.35 eV off on average (16% of their size). That missed our marks, but beat predicting no change between like cases. The others' mean misses were: HISS 0.36 eV (17%), r²SCAN 0.39 eV (18%). At the Si and Ge of a channel, its barriers counted from H₂ in the gas were on average 0.33 eV too low (21%), and its energies to free an H atom 0.48 eV too high (18%). Some of the measured barriers count from H₂ dissolved in the oxide, which could move that first error by 0.1 eV (6%) either way. Those are all in Si, SiGe, SiC or SiO₂, and no other material's, passivant's or step's energy was checked. r²SCAN's anharmonic X–H stretches were on average 2.6% from 12 measured ones, some of them on free surfaces. That failed our check, as it did no better between like cases than predicting no change. Against 10 measured levels of dangling bonds at Si and SiC under SiO₂, HSE06 was 0.58 eV off on average (28% of the gap). That failed our check, as it did no better between like cases than predicting no change. On Si its +1/0 levels were on average 0.31 eV too low (28%), and its 0/−1 levels 0.13 eV too high (12%). On SiC those of a C adatom over a second-layer C, which may not be the measured centre, were 2.01 eV too high (62%). Against 46 measured levels of main-group defects in bulk crystals, placed in the middle of such stacks' channels, HSE06 gave a value for 43, and was 0.13 eV off on average (7% of the gap). That missed our marks, but beat predicting no change between like cases. Against 24 measured levels of transition metals placed likewise, HSE06 was 0.18 eV off on average (13% of the gap). That passed our check. Against 9 measured levels in insulators, which are less surely assigned, HSE06 gave a value for 7, and was 0.54 eV off on average (8% of the insulator's calculated gap), mostly too low. That missed our marks, but beat predicting no change between like cases. Against 36 measured valence offsets at insulators, HSE06 was 0.73 eV off on average (36% of their size), mostly too low. That missed our marks, but beat predicting no change between like cases. HSE06's isotropic hyperfine couplings were a median of 22% from 9 measured ones. That missed our marks, but beat predicting no change between like cases. For HfO₂/SiO₂ on Si(001), the HSE06 barrier for holes from Si into amorphous SiO₂, as a mean over its interfaces, is 0.61 eV (14%) under the median of 4 laboratories' measurements. For HfO₂/SiO₂ on Si(001), the HSE06 barrier for holes from amorphous HfO₂ into amorphous SiO₂, as a mean over its interfaces, is 0.54 eV (53%) under the median of 2 laboratories' measurements. For HfO₂/SiO₂ on Si(001), the HSE06 barrier for electrons from the valence edge of Si into amorphous SiO₂, as a mean over its interfaces, is 0.63 eV (15%) under the median of 2 laboratories' measurements. "}, {"for": ["25%: a vacancy of O, with Si₀.₇₅Ge₀.₂₅"], "about": "Plane-wave PAW DFT, with waves that fade out about a cutoff of 510 eV and end at 561, the one k-point (¼, ¼, ¼) and 0.01 eV of Gaussian smearing. The meta-GGA r²SCAN and the screened hybrid HSE06 each relaxed all the atoms, at a fixed lattice. The learned potential PET-MAD proposed the forms. Each defect is in its lowest held charge, and a group such as OH is whole unless a note says otherwise. A layer's band edges are calculated apart, in the same functional on a k-mesh, and lined up by the potential at its inner atoms. They are the bulk material's, and lack a thin layer's confinement, though a monolayer's are those of the lone sheet. A crystal's have r²SCAN's shift from spin–orbit coupling, which nothing else has, and a glass's lie in the tails of its bands. Against 10 measured activation energies of H₂'s reaction with dangling bonds and of the H's loss, with zero-point terms, HSE06 was 0.35 eV off on average (16% of their size). That missed our marks, but beat predicting no change between like cases. The others' mean misses were: HISS 0.36 eV (17%), r²SCAN 0.39 eV (18%). At the Si and Ge of a channel, its barriers counted from H₂ in the gas were on average 0.33 eV too low (21%), and its energies to free an H atom 0.48 eV too high (18%). Some of the measured barriers count from H₂ dissolved in the oxide, which could move that first error by 0.1 eV (6%) either way. Those are all in Si, SiGe, SiC or SiO₂, and no other material's, passivant's or step's energy was checked. r²SCAN's anharmonic X–H stretches were on average 2.6% from 12 measured ones, some of them on free surfaces. That failed our check, as it did no better between like cases than predicting no change. Against 10 measured levels of dangling bonds at Si and SiC under SiO₂, HSE06 was 0.58 eV off on average (28% of the gap). That failed our check, as it did no better between like cases than predicting no change. On Si its +1/0 levels were on average 0.31 eV too low (28%), and its 0/−1 levels 0.13 eV too high (12%). On SiC those of a C adatom over a second-layer C, which may not be the measured centre, were 2.01 eV too high (62%). Against 46 measured levels of main-group defects in bulk crystals, placed in the middle of such stacks' channels, HSE06 gave a value for 43, and was 0.13 eV off on average (7% of the gap). That missed our marks, but beat predicting no change between like cases. Against 24 measured levels of transition metals placed likewise, HSE06 was 0.18 eV off on average (13% of the gap). That passed our check. Against 9 measured levels in insulators, which are less surely assigned, HSE06 gave a value for 7, and was 0.54 eV off on average (8% of the insulator's calculated gap), mostly too low. That missed our marks, but beat predicting no change between like cases. Against 36 measured valence offsets at insulators, HSE06 was 0.73 eV off on average (36% of their size), mostly too low. That missed our marks, but beat predicting no change between like cases. HSE06's isotropic hyperfine couplings were a median of 22% from 9 measured ones. That missed our marks, but beat predicting no change between like cases. For HfO₂/SiO₂ on Si₀.₇₅Ge₀.₂₅(001), the HSE06 barrier for holes from amorphous HfO₂ into amorphous SiO₂, as a mean over its interfaces, is 0.54 eV (53%) under the median of 2 laboratories' measurements. "}], "members": [{"member": "0%: a vacancy of O, with Si", "note": "In HSE06 these two charges are never the lowest together. In HSE06's charge +2 and +1 the passivated vacancy has moved or spread, by the test that the bare one has. Such a charge's energies and levels include that rearrangement. Bare: In r²SCAN the search found a lower electronic state for charge −2, whose energy is given without a relaxation of its own. With the passivant: In HSE06 these atoms have left their sites in the clean stack, by up to 2.8 Å: in charge +2 and +1, O107; in charge 0, S290. The energies and levels of such a charge include that rearrangement.", "TASK": -0.03, "r²SCAN": 0.04}, {"member": "25%: a vacancy of O, with Si₀.₇₅Ge₀.₂₅", "note": "In HSE06 these two charges are never the lowest together. In HSE06's charge +2 and +1 the passivated vacancy has moved or spread, by the test that the bare one has. Such a charge's energies and levels include that rearrangement. With the passivant: In HSE06 these atoms have left their sites in the clean stack, by up to 2.1 Å: in charge +2 and +1, O107. The energies and levels of such a charge include that rearrangement.", "HSE06": -0.08, "HISS": -0.03}]}, {"quantity": "the level +2/0 with the passivant, in eV over the valence edge of the material that each member names", "methods_and_checks": [{"for": ["0%: a vacancy of O, with Si"], "about": "Plane-wave PAW DFT, with waves that fade out about a cutoff of 510 eV and end at 561, the one k-point (¼, ¼, ¼) and 0.01 eV of Gaussian smearing. The meta-GGA r²SCAN and the screened hybrid HSE06 each relaxed all the atoms, at a fixed lattice. The learned potential PET-MAD proposed the forms. Each defect is in its lowest held charge, and a group such as OH is whole unless a note says otherwise. A layer's band edges are calculated apart, in the same functional on a k-mesh, and lined up by the potential at its inner atoms. They are the bulk material's, and lack a thin layer's confinement, though a monolayer's are those of the lone sheet. A crystal's have r²SCAN's shift from spin–orbit coupling, which nothing else has, and a glass's lie in the tails of its bands. Against 10 measured activation energies of H₂'s reaction with dangling bonds and of the H's loss, with zero-point terms, HSE06 was 0.35 eV off on average (16% of their size). That missed our marks, but beat predicting no change between like cases. The others' mean misses were: HISS 0.36 eV (17%), r²SCAN 0.39 eV (18%). At the Si and Ge of a channel, its barriers counted from H₂ in the gas were on average 0.33 eV too low (21%), and its energies to free an H atom 0.48 eV too high (18%). Some of the measured barriers count from H₂ dissolved in the oxide, which could move that first error by 0.1 eV (6%) either way. Those are all in Si, SiGe, SiC or SiO₂, and no other material's, passivant's or step's energy was checked. r²SCAN's anharmonic X–H stretches were on average 2.6% from 12 measured ones, some of them on free surfaces. That failed our check, as it did no better between like cases than predicting no change. Against 10 measured levels of dangling bonds at Si and SiC under SiO₂, HSE06 was 0.58 eV off on average (28% of the gap). That failed our check, as it did no better between like cases than predicting no change. On Si its +1/0 levels were on average 0.31 eV too low (28%), and its 0/−1 levels 0.13 eV too high (12%). On SiC those of a C adatom over a second-layer C, which may not be the measured centre, were 2.01 eV too high (62%). Against 46 measured levels of main-group defects in bulk crystals, placed in the middle of such stacks' channels, HSE06 gave a value for 43, and was 0.13 eV off on average (7% of the gap). That missed our marks, but beat predicting no change between like cases. Against 24 measured levels of transition metals placed likewise, HSE06 was 0.18 eV off on average (13% of the gap). That passed our check. Against 9 measured levels in insulators, which are less surely assigned, HSE06 gave a value for 7, and was 0.54 eV off on average (8% of the insulator's calculated gap), mostly too low. That missed our marks, but beat predicting no change between like cases. Against 36 measured valence offsets at insulators, HSE06 was 0.73 eV off on average (36% of their size), mostly too low. That missed our marks, but beat predicting no change between like cases. HSE06's isotropic hyperfine couplings were a median of 22% from 9 measured ones. That missed our marks, but beat predicting no change between like cases. For HfO₂/SiO₂ on Si(001), the HSE06 barrier for holes from Si into amorphous SiO₂, as a mean over its interfaces, is 0.61 eV (14%) under the median of 4 laboratories' measurements. For HfO₂/SiO₂ on Si(001), the HSE06 barrier for holes from amorphous HfO₂ into amorphous SiO₂, as a mean over its interfaces, is 0.54 eV (53%) under the median of 2 laboratories' measurements. For HfO₂/SiO₂ on Si(001), the HSE06 barrier for electrons from the valence edge of Si into amorphous SiO₂, as a mean over its interfaces, is 0.63 eV (15%) under the median of 2 laboratories' measurements. "}, {"for": ["25%: a vacancy of O, with Si₀.₇₅Ge₀.₂₅"], "about": "Plane-wave PAW DFT, with waves that fade out about a cutoff of 510 eV and end at 561, the one k-point (¼, ¼, ¼) and 0.01 eV of Gaussian smearing. The meta-GGA r²SCAN and the screened hybrid HSE06 each relaxed all the atoms, at a fixed lattice. The learned potential PET-MAD proposed the forms. Each defect is in its lowest held charge, and a group such as OH is whole unless a note says otherwise. A layer's band edges are calculated apart, in the same functional on a k-mesh, and lined up by the potential at its inner atoms. They are the bulk material's, and lack a thin layer's confinement, though a monolayer's are those of the lone sheet. A crystal's have r²SCAN's shift from spin–orbit coupling, which nothing else has, and a glass's lie in the tails of its bands. Against 10 measured activation energies of H₂'s reaction with dangling bonds and of the H's loss, with zero-point terms, HSE06 was 0.35 eV off on average (16% of their size). That missed our marks, but beat predicting no change between like cases. The others' mean misses were: HISS 0.36 eV (17%), r²SCAN 0.39 eV (18%). At the Si and Ge of a channel, its barriers counted from H₂ in the gas were on average 0.33 eV too low (21%), and its energies to free an H atom 0.48 eV too high (18%). Some of the measured barriers count from H₂ dissolved in the oxide, which could move that first error by 0.1 eV (6%) either way. Those are all in Si, SiGe, SiC or SiO₂, and no other material's, passivant's or step's energy was checked. r²SCAN's anharmonic X–H stretches were on average 2.6% from 12 measured ones, some of them on free surfaces. That failed our check, as it did no better between like cases than predicting no change. Against 10 measured levels of dangling bonds at Si and SiC under SiO₂, HSE06 was 0.58 eV off on average (28% of the gap). That failed our check, as it did no better between like cases than predicting no change. On Si its +1/0 levels were on average 0.31 eV too low (28%), and its 0/−1 levels 0.13 eV too high (12%). On SiC those of a C adatom over a second-layer C, which may not be the measured centre, were 2.01 eV too high (62%). Against 46 measured levels of main-group defects in bulk crystals, placed in the middle of such stacks' channels, HSE06 gave a value for 43, and was 0.13 eV off on average (7% of the gap). That missed our marks, but beat predicting no change between like cases. Against 24 measured levels of transition metals placed likewise, HSE06 was 0.18 eV off on average (13% of the gap). That passed our check. Against 9 measured levels in insulators, which are less surely assigned, HSE06 gave a value for 7, and was 0.54 eV off on average (8% of the insulator's calculated gap), mostly too low. That missed our marks, but beat predicting no change between like cases. Against 36 measured valence offsets at insulators, HSE06 was 0.73 eV off on average (36% of their size), mostly too low. That missed our marks, but beat predicting no change between like cases. HSE06's isotropic hyperfine couplings were a median of 22% from 9 measured ones. That missed our marks, but beat predicting no change between like cases. For HfO₂/SiO₂ on Si₀.₇₅Ge₀.₂₅(001), the HSE06 barrier for holes from amorphous HfO₂ into amorphous SiO₂, as a mean over its interfaces, is 0.54 eV (53%) under the median of 2 laboratories' measurements. "}], "members": [{"member": "0%: a vacancy of O, with Si", "note": "In HSE06's charge +2 and +1 the passivated vacancy has moved or spread, by the test that the bare one has. Such a charge's energies and levels include that rearrangement. Bare: In r²SCAN the search found a lower electronic state for charge −2, whose energy is given without a relaxation of its own. With the passivant: In HSE06 these atoms have left their sites in the clean stack, by up to 2.8 Å: in charge +2 and +1, O107; in charge 0, S290. The energies and levels of such a charge include that rearrangement."}, {"member": "25%: a vacancy of O, with Si₀.₇₅Ge₀.₂₅", "note": "In HSE06's charge +2 and +1 the passivated vacancy has moved or spread, by the test that the bare one has. Such a charge's energies and levels include that rearrangement. With the passivant: In HSE06 these atoms have left their sites in the clean stack, by up to 2.1 Å: in charge +2 and +1, O107. The energies and levels of such a charge include that rearrangement.", "HSE06": -1.65, "HISS": -1.57, "TASK": -2.03, "r²SCAN": -1.86}]}, {"quantity": "the level +1/0 with the passivant, in eV over the valence edge of the material that each member names", "methods_and_checks": [{"for": ["0%: a vacancy of O, with Si"], "about": "Plane-wave PAW DFT, with waves that fade out about a cutoff of 510 eV and end at 561, the one k-point (¼, ¼, ¼) and 0.01 eV of Gaussian smearing. The meta-GGA r²SCAN and the screened hybrid HSE06 each relaxed all the atoms, at a fixed lattice. The learned potential PET-MAD proposed the forms. Each defect is in its lowest held charge, and a group such as OH is whole unless a note says otherwise. A layer's band edges are calculated apart, in the same functional on a k-mesh, and lined up by the potential at its inner atoms. They are the bulk material's, and lack a thin layer's confinement, though a monolayer's are those of the lone sheet. A crystal's have r²SCAN's shift from spin–orbit coupling, which nothing else has, and a glass's lie in the tails of its bands. Against 10 measured activation energies of H₂'s reaction with dangling bonds and of the H's loss, with zero-point terms, HSE06 was 0.35 eV off on average (16% of their size). That missed our marks, but beat predicting no change between like cases. The others' mean misses were: HISS 0.36 eV (17%), r²SCAN 0.39 eV (18%). At the Si and Ge of a channel, its barriers counted from H₂ in the gas were on average 0.33 eV too low (21%), and its energies to free an H atom 0.48 eV too high (18%). Some of the measured barriers count from H₂ dissolved in the oxide, which could move that first error by 0.1 eV (6%) either way. Those are all in Si, SiGe, SiC or SiO₂, and no other material's, passivant's or step's energy was checked. r²SCAN's anharmonic X–H stretches were on average 2.6% from 12 measured ones, some of them on free surfaces. That failed our check, as it did no better between like cases than predicting no change. Against 10 measured levels of dangling bonds at Si and SiC under SiO₂, HSE06 was 0.58 eV off on average (28% of the gap). That failed our check, as it did no better between like cases than predicting no change. On Si its +1/0 levels were on average 0.31 eV too low (28%), and its 0/−1 levels 0.13 eV too high (12%). On SiC those of a C adatom over a second-layer C, which may not be the measured centre, were 2.01 eV too high (62%). Against 46 measured levels of main-group defects in bulk crystals, placed in the middle of such stacks' channels, HSE06 gave a value for 43, and was 0.13 eV off on average (7% of the gap). That missed our marks, but beat predicting no change between like cases. Against 24 measured levels of transition metals placed likewise, HSE06 was 0.18 eV off on average (13% of the gap). That passed our check. Against 9 measured levels in insulators, which are less surely assigned, HSE06 gave a value for 7, and was 0.54 eV off on average (8% of the insulator's calculated gap), mostly too low. That missed our marks, but beat predicting no change between like cases. Against 36 measured valence offsets at insulators, HSE06 was 0.73 eV off on average (36% of their size), mostly too low. That missed our marks, but beat predicting no change between like cases. HSE06's isotropic hyperfine couplings were a median of 22% from 9 measured ones. That missed our marks, but beat predicting no change between like cases. For HfO₂/SiO₂ on Si(001), the HSE06 barrier for holes from Si into amorphous SiO₂, as a mean over its interfaces, is 0.61 eV (14%) under the median of 4 laboratories' measurements. For HfO₂/SiO₂ on Si(001), the HSE06 barrier for holes from amorphous HfO₂ into amorphous SiO₂, as a mean over its interfaces, is 0.54 eV (53%) under the median of 2 laboratories' measurements. For HfO₂/SiO₂ on Si(001), the HSE06 barrier for electrons from the valence edge of Si into amorphous SiO₂, as a mean over its interfaces, is 0.63 eV (15%) under the median of 2 laboratories' measurements. "}, {"for": ["25%: a vacancy of O, with Si₀.₇₅Ge₀.₂₅"], "about": "Plane-wave PAW DFT, with waves that fade out about a cutoff of 510 eV and end at 561, the one k-point (¼, ¼, ¼) and 0.01 eV of Gaussian smearing. The meta-GGA r²SCAN and the screened hybrid HSE06 each relaxed all the atoms, at a fixed lattice. The learned potential PET-MAD proposed the forms. Each defect is in its lowest held charge, and a group such as OH is whole unless a note says otherwise. A layer's band edges are calculated apart, in the same functional on a k-mesh, and lined up by the potential at its inner atoms. They are the bulk material's, and lack a thin layer's confinement, though a monolayer's are those of the lone sheet. A crystal's have r²SCAN's shift from spin–orbit coupling, which nothing else has, and a glass's lie in the tails of its bands. Against 10 measured activation energies of H₂'s reaction with dangling bonds and of the H's loss, with zero-point terms, HSE06 was 0.35 eV off on average (16% of their size). That missed our marks, but beat predicting no change between like cases. The others' mean misses were: HISS 0.36 eV (17%), r²SCAN 0.39 eV (18%). At the Si and Ge of a channel, its barriers counted from H₂ in the gas were on average 0.33 eV too low (21%), and its energies to free an H atom 0.48 eV too high (18%). Some of the measured barriers count from H₂ dissolved in the oxide, which could move that first error by 0.1 eV (6%) either way. Those are all in Si, SiGe, SiC or SiO₂, and no other material's, passivant's or step's energy was checked. r²SCAN's anharmonic X–H stretches were on average 2.6% from 12 measured ones, some of them on free surfaces. That failed our check, as it did no better between like cases than predicting no change. Against 10 measured levels of dangling bonds at Si and SiC under SiO₂, HSE06 was 0.58 eV off on average (28% of the gap). That failed our check, as it did no better between like cases than predicting no change. On Si its +1/0 levels were on average 0.31 eV too low (28%), and its 0/−1 levels 0.13 eV too high (12%). On SiC those of a C adatom over a second-layer C, which may not be the measured centre, were 2.01 eV too high (62%). Against 46 measured levels of main-group defects in bulk crystals, placed in the middle of such stacks' channels, HSE06 gave a value for 43, and was 0.13 eV off on average (7% of the gap). That missed our marks, but beat predicting no change between like cases. Against 24 measured levels of transition metals placed likewise, HSE06 was 0.18 eV off on average (13% of the gap). That passed our check. Against 9 measured levels in insulators, which are less surely assigned, HSE06 gave a value for 7, and was 0.54 eV off on average (8% of the insulator's calculated gap), mostly too low. That missed our marks, but beat predicting no change between like cases. Against 36 measured valence offsets at insulators, HSE06 was 0.73 eV off on average (36% of their size), mostly too low. That missed our marks, but beat predicting no change between like cases. HSE06's isotropic hyperfine couplings were a median of 22% from 9 measured ones. That missed our marks, but beat predicting no change between like cases. For HfO₂/SiO₂ on Si₀.₇₅Ge₀.₂₅(001), the HSE06 barrier for holes from amorphous HfO₂ into amorphous SiO₂, as a mean over its interfaces, is 0.54 eV (53%) under the median of 2 laboratories' measurements. "}], "members": [{"member": "0%: a vacancy of O, with Si", "note": "In HSE06 these two charges are never the lowest together. In HSE06's charge +2 and +1 the passivated vacancy has moved or spread, by the test that the bare one has. Such a charge's energies and levels include that rearrangement. Bare: In r²SCAN the search found a lower electronic state for charge −2, whose energy is given without a relaxation of its own. With the passivant: In HSE06 these atoms have left their sites in the clean stack, by up to 2.8 Å: in charge +2 and +1, O107; in charge 0, S290. The energies and levels of such a charge include that rearrangement.", "HSE06": -2.49, "HISS": -2.5, "TASK": -2.56, "r²SCAN": -2.63}, {"member": "25%: a vacancy of O, with Si₀.₇₅Ge₀.₂₅", "note": "In HSE06 these two charges are never the lowest together. In HSE06's charge +2 and +1 the passivated vacancy has moved or spread, by the test that the bare one has. Such a charge's energies and levels include that rearrangement. With the passivant: In HSE06 these atoms have left their sites in the clean stack, by up to 2.1 Å: in charge +2 and +1, O107. The energies and levels of such a charge include that rearrangement.", "HSE06": -3.22, "HISS": -3.11, "TASK": -3.63}], "agreement": {"margin": 0.05, "HISS against HSE06": {"on_each_member's_sign": {"agree": 2, "disagree": 0}, "on_each_pair's_order": {"agree": 1, "disagree": 0}, "mean_difference": 0.05, "mean_absolute_difference_as_percent_of_the_mean_size": 2.1, "mean_absolute_difference_in_changes_between_members_as_percent_of_their_mean_size": 16.4}, "TASK against HSE06": {"on_each_member's_sign": {"agree": 2, "disagree": 0}, "on_each_pair's_order": {"agree": 1, "disagree": 0}, "mean_difference": -0.24, "mean_absolute_difference_as_percent_of_the_mean_size": 8.4, "mean_absolute_difference_in_changes_between_members_as_percent_of_their_mean_size": 46.6}}}]}